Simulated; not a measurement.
{"formula": "CaY3Ru2", "space_group": "P4/mmm", "property": "orbital make-up of the electronic states", "method": {"name": "r²SCAN, with Löwdin's projections of the states", "program": "our DFT code", "known_error": "In our tests on 61 crystals, our DFT code and VASP agreed within 0.05 eV on a centre and 1 point on a share nine times in ten, but another choice of orbitals often changes a share by 10 to 60% of itself, and typically moves a centre by 0.1 eV, or by 0.3 for an early metal's d and 0.7 for a metal's p."}, "notes": ["Our DFT code projects the states on free atoms' orbitals, made orthogonal by Löwdin's method, and our own script averages over energy, so counts and shares are approximate.", "A shell's centre is the mean energy of the middle 80% of its filled states, over all its element's atoms, and its marks are the means around their 10% and 90% points. Its count includes its share of the bonds, so a formally empty shell has one too.", "Energies are from the Fermi level, and states are counted down to −12 eV, or −17 for Y 4d. A shell may have gaps between its marks, so its centre is a mean and needn't be a level. Weight in a distant band can pull a mark far out, and the centre too.", "Densities of states are of both spins, and are converged to about 5%, except beside narrow peaks and in dips. Those at the Fermi level are averaged over about 0.1 eV, so beside a steep edge they take in its tail.", "The rest of the states lies in shells that aren't named, such as most elements' outer s, or in no orbital, as between the atoms. Most metals' empty p shells aren't projected on, so their neighbours' counts and shares take in part of that weight.", "The empty d shell of Ca is projected on for the shares, and not for the counts.", "The d shells of Ca and Y are wide enough to take in part of the neighbours' states, so their weight in the filled states and at the Fermi level can be too high."], "values": {"filled_shells": {"Y 4d": {"electrons_per_atom": 2.0, "centre_eV": -1.69, "lower_mark_eV": -2.9, "upper_mark_eV": -0.4}, "Ru 4d": {"electrons_per_atom": 7.5, "centre_eV": -1.67, "lower_mark_eV": -2.7, "upper_mark_eV": -0.8}}, "states_at_the_fermi_level_per_eV_per_atom": 0.59, "mean_states_per_eV_per_atom_in_ranges_from_the_fermi_level": {"−1.5 to 0 eV": 1.19, "−0.3 to 0 eV": 0.61, "0 to 0.3 eV": 0.61, "0 to 1.5 eV": 0.81}, "shares_at_the_fermi_level_percent": {"Y 4d": 40, "Ru 4d": 19, "Ca 3d": 17, "the rest": 24}, "states_at_the_fermi_level_per_eV_per_atom_of_its_element": {"Ca 3d": 0.6, "Y 4d": 0.47, "Ru 4d": 0.34}}, "structure": {"cell": {"a": 3.44, "c": 12.872}, "sites": [["Ca", "1a", 0, 0, 0], ["Y", "1d", 0.5, 0.5, 0.5], ["Y", "2h", 0.5, 0.5, 0.243], ["Ru", "2g", 0, 0, 0.3627]], "relaxed_in": "r²SCAN", "starting_structure": "a calculated one from the Alexandria database"}, "ground_state": {"method": "r²SCAN", "program": "our DFT code", "energy_above_hull_meV_per_atom": 25, "magnetic_order": "none"}, "notes_on_the_results": {"notes": ["Within 1.5 eV of the Fermi level the density of states, per eV and atom and averaged over about 0.1 eV, is highest (1.70) at −1.20 eV. Within 1.5 eV of the Fermi level it is lowest (0.48) at +0.35 eV."]}, "run_times": {"this_property": ["Our DFT code, r²SCAN single point with density of states, 2 runs (6 atoms, 300 k-points, 1,805-point k-mesh for the density of states): 28 to 29 s each on 4 vCPUs (AMD EPYC).", "Of these, the runs added for the analysis of the shells (methods run: r²SCAN) used 1.9 vCPU-minutes.", "Of these, the runs added for the analysis of the Fermi level (methods run: r²SCAN) used 1.9 vCPU-minutes.", "A calculation may also rest on runs that weren't added for it."]}}